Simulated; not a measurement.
{"formula": "Nb3Mn2Co7", "space_group": "R-3m", "property": "relaxed structure and formation energy", "method": {"name": "r²SCAN", "program": "dft", "known_error": "On magnetic metals in our tests, it missed measured formation enthalpies by 0.08 eV per atom and volumes by 2% on average. Its competing phases and elements may have used any of our builds. Put on one zero, their energies agreed within 0.13 meV per atom in nine of ten, but about one magnetic run in fifty ended in another state."}, "notes": ["A learned potential took the relaxation's first steps, and DFT finished it. No distortion of lower symmetry was looked for, except any that an order of spins or orbitals brings, so the crystal may be unstable against one.", "The hull is built from a list of measured and predicted phases of these elements, in the same method. Most of those were relaxed by a learned potential and then loosely by DFT, which in a few left the potential's cell as it was.", "In our tests the cohesive energies of 22 transition metals missed by 0.4 eV per atom on average, and a compound carries its elements' errors in proportion.", "The states at the Fermi level are averaged over about 0.1 eV.", "A label such as Nb1 counts that element's sites, in the structure's order.", "The formation energy is relative to bcc Nb, antiferromagnetic δ-Mn (lower in r²SCAN than its usual form) and ferromagnetic fcc Co (lower in r²SCAN than its usual form).", "Our list of phases has no other structure of this formula, so none was compared.", "r²SCAN puts the magnetic metals Cr, Fe and Co too low in energy beside many of their compounds, so one that has been made can seem unstable, most of all where that element is among its competing phases. In our tests, the formation energies of CoSb, Co₂P, Zr₂Co, HfCo₂, FeGe, FeSi and Cr₃Si lay about 0.1 to 0.2 eV per atom above measured ones, but those of Pt's alloys with Cr or Fe (CrPt₃, FePt, FePt₃ and Fe₃Pt) lay about as far below.", "r²SCAN can give a metal moments that are too large, or that the real one lacks, and can choose the wrong order."], "structure": {"cell": {"a": 4.817, "c": 23.328}, "sites": [["Nb", "3a", 0, 0, 0], ["Nb", "6c", 0, 0, 0.1437], ["Mn", "6c", 0, 0, 0.3341], ["Co", "3b", 0, 0, 0.5], ["Co", "18h", 0.1645, 0.8355, 0.2467]], "relaxed_in": "r²SCAN", "before_relaxation": {"source": "a calculated one from the Alexandria database", "space_group": "R-3m", "cell": {"a": 4.742, "c": 23.168}, "sites": [["Nb", "3a", 0, 0, 0], ["Nb", "6c", 0, 0, 0.1362], ["Mn", "6c", 0, 0, 0.3348], ["Co", "3b", 0, 0, 0.5], ["Co", "18h", 0.1647, 0.8353, 0.2496]]}}, "values": {"formation_energy_eV_per_atom": -0.011, "energy_above_hull_meV_per_atom": 162, "cohesive_energy_eV_per_atom": 4.91, "band_gap_eV": 0.0, "states_at_fermi_level_per_eV_per_atom": 0.84, "unenhanced_sommerfeld_coefficient_mJ_per_K2_per_mol_of_atoms": 1.99, "density_g_per_cm3": 8.51, "volume_Å3_per_atom": 13.02, "magnetic_order": "ferrimagnetic", "kind_of_order_is_decided_in_this_method": true, "net_moment_μB_per_formula_unit": 14.86, "dimensions_of_bonding": 3, "is_polar": false, "nearest_neighbours_Å": {"Co–Co": 2.34, "Mn–Co": 2.45, "Nb–Co": 2.75, "Nb–Mn": 2.78}, "neighbours": {"Nb1": "6 Mn at 2.78 Å, 12 Co at 3.14 Å and 2 Nb at 3.35 Å", "Nb2": "12 Co (6 at 2.75, 3 at 2.77 and 3 at 2.83 Å) and 4 Nb (3 at 2.98 and 1 at 3.35 Å)", "Mn": "6 Co (3 at 2.45 and 3 at 2.46 Å), 3 Nb at 2.78 Å and 3 Mn at 2.78 Å", "Co1": "6 Co at 2.34 Å and 6 Nb at 2.83 Å [icosahedron]", "Co2": "5 Co (1 at 2.34, 2 at 2.38 and 2 at 2.44 Å), 2 Mn at 2.45 and 2.46 Å and 5 Nb (2 at 2.75, 1 at 2.77 and 2 at 3.14 Å) [icosahedron]"}, "lowest_mixture_of_other_formulas": [{"formula": "NbMnCo2", "space_group": "Fm-3m", "share_of_atoms": 0.667, "formation_energy_eV_per_atom": -0.229, "structure_is_from": "our own calculations"}, {"formula": "NbCo", "space_group": "Pm-3m", "share_of_atoms": 0.167, "formation_energy_eV_per_atom": -0.127, "structure_is_from": "the Materials Project"}, {"formula": "Co", "share_of_atoms": 0.167}], "energy_above_that_mixture_meV_per_atom": 162}, "run_times": {"relaxation_and_ground_state": ["The learned potential PET-OMat, first guess at the structure, which DFT may not use (12 atoms): 11 s on 4 vCPUs (AMD EPYC).", "r²SCAN single point, 2 runs (12 atoms, spin-polarised): 40 s (64 k-points) and 55 s (256 k-points, light settings) on 4 vCPUs (Intel Xeon).", "r²SCAN relaxation, 4 runs (spin-polarised): from 13 s (12 atoms, 256 k-points, 10 steps) to 53 s (24 atoms, 128 k-points, 7 steps) on 16 vCPUs, summing to 2.1 min.", "r²SCAN single point, 7 runs (12 atoms, spin-polarised): from 14 s (64 k-points) to 53 s (256 k-points, light settings) on 4 vCPUs (Intel Xeon), summing to 4.1 min.", "r²SCAN single point, 7 runs (spin-polarised): from 21 s (12 atoms, 578 k-points) to 12 min (24 atoms, 128 k-points, light settings) on 16 vCPUs (Intel Xeon), summing to 15 min.", "r²SCAN single point with band energies (12 atoms, 700 k-points, bands at 154 k-points, spin-polarised): 60 s on 16 vCPUs (Intel Xeon).", "Together these used 5.3 vCPU-hours."]}}